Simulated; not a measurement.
{"formula": "V4Mn2Fe3", "space_group": "P-3m1", "property": "optical response and colour of a metal", "method": {"name": "r²SCAN", "program": "dft", "known_error": "In our tests on 21 metals, its reflectance near 633 nm missed the measured one by 4 percentage points in the median, but by 19 to 28 in copper, TiN and AuAl₂, and in an earlier test by 38 in VN."}, "notes": ["The spectrum is that of independent particles, without local fields or spin–orbit coupling. The free electrons' damping isn't calculated, but taken as 0.1 eV. The transitions between bands are smeared by 0.1 eV, and their lifetimes, which would smooth peaks and dips, are left out.", "A reflectance is a flat surface's at normal incidence, and the colour is that of its mirror reflection in daylight. They and ε are means over polarisations. The film is free-standing and has that mean ε, and the sunlight is AM1.5G. The sphere is far smaller than the wavelength, and a value for a range is a mean over photon energy. The dip is the lowest clear local minimum from 390 to 750 nm, and its place is only rough.", "These are the figures of the magnetic order that is given, and can change much with that order. The plasma energy and colour can be far off if the moments are false.", "The lowest plasmon is taken as the first energy at which ε₁ rises through zero with an ε₂ under 2, or under 5 if that zero is sharp. The strongest peak of energy loss can lie far higher. Over 8 eV ε₁ often grazes zero, so the plasmon can be many eV wide, and another zero could have counted. Its energy hasn't been tested against measurement.", "The remaining notes are on the crystal's structure and ground state.", "r²SCAN puts the magnetic metals Cr, Fe and Co too low in energy beside many of their compounds, so one that has been made can seem unstable, most of all where that element is among its competing phases.", "r²SCAN can give a metal moments that are too large, or that the real one lacks, and can choose the wrong order.", "r²SCAN's large moments on V made several metals' volumes over 5% too large in our tests."], "values": {"unscreened_plasma_energy_of_free_electrons_eV": 3.2, "least_unscreened_plasma_energy_over_polarisations_eV": 2.75, "polarisation_of_plasmon_and_onset": "across c", "lowest_plasmon_eV": 16.03, "interband_onset_eV": null, "reflectance_percent": {"450 nm": 51, "550 nm": 49, "633 nm": 52, "650 nm": 52}, "permittivity_at_633_nm": {"ε1": 4.1, "ε2": 21}, "dip_in_reflectance": {"wavelength_nm": 540, "reflectance_percent": 49}, "interband_ε2": {"0.5 eV": 71, "0.75 eV": 57, "1 eV": 47, "1.25 eV": 34, "1.5 eV": 27, "2 eV": 21, "3 eV": 22, "5 eV": 9.1}, "colour_CIELAB": {"L*": 76, "a*": 2, "b*": -1, "C*": 2}, "sunlight_absorbed_by_an_opaque_piece_percent": 42, "daylight_through_a_10_nm_film_percent": 22, "width_of_hyperbolic_range_eV": 0.0, "absorption_of_a_small_sphere_in_water_um2_per_um3": {"400 to 700 nm": 11, "700 to 1350 nm": 4.7}, "mean_interband_ε2_from_800_to_2500_nm": 47}, "structure": {"cell": {"a": 4.141, "c": 7.808}, "sites": [["V", "2c", 0, 0, 0.3336], ["V", "2d", "1/3", "2/3", 0.1112], ["Mn", "2d", "1/3", "2/3", 0.7779], ["Fe", "1a", 0, 0, 0], ["Fe", "2d", "1/3", "2/3", 0.4417]], "relaxed_in": "r²SCAN", "starting_structure": "a calculated one from the Alexandria database"}, "ground_state": {"method": "r²SCAN", "program": "dft", "energy_above_hull_meV_per_atom": 40, "magnetic_order": "ferrimagnetic"}, "notes_on_the_results": {"notes": ["The free electrons' plasma energy is 3.20 eV (3.4 across c and 2.8 along c). The plasmon is given for light polarised across c, where the crystal conducts best. That polarisation's ε₁ first rises through zero at 0.47 eV, but with an ε₂ of 73 that is too damped to count as a plasmon. The lowest zero that is sharp, or has little loss, is the plasmon at 16.03 eV.", "Up to 8 eV, the mean ε₂ of the transitions between bands has local peaks of 24 at 3.4 eV and 4.8 at 7.4 eV. For light polarised across c, the ε₂ of the transitions between bands is already over 1 at 0.3 eV, the lowest energy that is looked at, so no onset is given. A clear window, in which it stays under 1 just above the plasmon, is looked for only where the plasmon lies under 5 eV.", "The absorption of a small sphere of it in water has no strong, clear peak between 0.5 and 5 eV, but rises to 47 μm² per μm³ by 5 eV. The sphere's plasmon needs ε₁ near −3.5 and a small ε₂.", "From 0.63 eV to 1.01 eV, ε₁ is negative for one polarisation and positive for another, and that is the widest of several such stretches. But to count as hyperbolic it has to be larger in size than ε₂ in both, and no such range is 0.05 eV wide. Within that stretch it comes nearest at 0.84 eV, where ε is 5.8 + 53i across c and −10 + 54i along c."]}, "run_times": {"this_property": ["r²SCAN single point with independent-particle optics (9 atoms, 972 k-points, 152 bands, k·p interpolation between the k-points, spin-polarised): 85 s on 16 vCPUs (AMD EPYC)."]}}